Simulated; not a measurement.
{"formula": "Mn4N", "space_group": "Pm-3m", "property": "dilute substitutional solute", "of": {"solute": "Ta", "on_the_site_of": "Mn"}, "method": {"name": "r²SCAN supercell, relaxed in a fixed cell and corrected for its strain", "program": "dft", "known_error": "In pure non-magnetic metals, plain r²SCAN missed 22 measured heats of solution by 0.13 eV on average and up to 0.5, 32 changes of volume by 0.6 Å³ and up to 3.8, with transition metals' the worst, and 18 bindings with a vacancy by 0.07 eV and up to 0.2, and all three heats at saturation were 0.3 to 0.7 eV too high; no compound was checked; no magnet was checked in this functional."}, "notes": ["Those differ slightly, which adds to the error of any difference between the runs, and can by itself fail a check.", "An element's sites are numbered in the order in which the structure lists them.", "The remaining notes are on the crystal's structure and ground state.", "r²SCAN can give a metal moments that are too large, or that the real one lacks, and can choose the wrong order.", "r²SCAN's large moments on Mn made several metals' volumes over 5% too large in our tests."], "caution": "The crystal's structure or ground state is in some doubt; see the notes after the results.", "values": {"replaces": "Mn", "site": ["Mn", "3c", 0, 0.5, 0.5], "heat_of_solution_from_its_element_eV": -0.22, "chemical_potential_of_the_replaced_atom_for_that_heat_from_its_element_eV": -0.04, "heat_of_solution_at_saturation_eV": 0.99, "change_of_volume_Å3_per_solute_atom": 3.9, "solute_moment_μB": 0.1}, "structure": {"cell": {"a": 3.973}, "sites": [["Mn", "1a", 0, 0, 0], ["Mn", "3c", 0, 0.5, 0.5], ["N", "1b", 0.5, 0.5, 0.5]], "relaxed_in": "r²SCAN", "starting_structure": "a calculated one from the Materials Project"}, "ground_state": {"method": "r²SCAN", "program": "dft", "energy_above_hull_meV_per_atom": 0, "magnetic_order": "ferrimagnetic"}, "notes_on_the_results": {"notes": ["One atom of Ta took the place of one of Mn in a ferrimagnetic supercell of 60 atoms that repeats every 9.7 Å, and the atoms were relaxed in the fixed cell. Each of two unlike sites was calculated.", "Its heat of solution on Mn2 is −0.22 eV, counted from bcc Ta (space group Im-3m), so dissolving it gives off heat. That is for the growth of the host that favours the solute most, with a chemical potential, counted from the element at 0 K, of −0.04 eV for Mn, in equilibrium with solid Mn₂N (structure by analogy). The heat would be 0.21 eV on Mn1. At saturation the heat on Mn2 is 0.99 eV, with chemical potentials, counted from the elements at 0 K, of −1.17 eV for Ta and 0.00 eV for Mn, in equilibrium with elemental Mn and solid TaN from the Materials Project. The higher the heat at saturation, the less dissolves there. The other elements' sites weren't calculated, and may be cheaper.", "With the Ta on Mn2, relaxing moves the nearest atoms: 2 N by 0.11 Å outwards. The Ta stays on the site, and as nearest neighbours has 2 N at 2.09 Å. By the cell's stress and the host's bulk modulus, each atom of Ta would swell the crystal by 3.9 Å³, or 31% of a mean atom's volume. The Ta has a moment of 0.10 μB, along the host's. It changes the crystal's net moment by −2.81 μB.", "On Mn1 the Ta would change the volume by +2.1 Å³, has a moment of 1.29 μB against the host's, and has 12 Mn at 2.79 Å.", "No site between the atoms was calculated. Each cell was relaxed again after the Ta had been pushed 0.3 Å off its place, so that no symmetry could hold it. That gained no more than 0.02 eV. A lower form may still have been missed. Zero-point motion and the entropy of vibrations are left out.", "The remaining notes are on the crystal's structure and ground state.", "Learned potentials relaxed some other structures of this formula and put them higher, and DFT didn't calculate them, so one may still be lower."]}, "run_times": {"this_property": ["Choice of a supercell: 3 s on 16 vCPUs (AMD EPYC).", "r²SCAN single point, 3 runs (5 atoms, 2,304 k-points, spin-polarised): 45 to 53 s each on 4 vCPUs (AMD EPYC), summing to 2.5 min.", "r²SCAN single point, 5 runs (60 atoms, spin-polarised): from 46 s (3×3×3 k-mesh) to 6.8 min (192 k-points) on 16 vCPUs (AMD EPYC), summing to 14 min.", "r²SCAN relaxation in a fixed cell, 6 runs (60 atoms, 3×3×3 k-mesh, spin-polarised): from 67 s (4 steps) to 4.6 min (5 steps) on 16 vCPUs (AMD EPYC), summing to 15 min.", "r²SCAN single point (60 atoms, 3×3×3 k-mesh, spin-polarised): 2.9 min on 16 vCPUs (AMD EPYC).", "Together these used 8.5 vCPU-hours.", "Its runs, timed or not, include those on the perfect crystal, but not any shared ones behind its elements' energies and its competing phases."]}}